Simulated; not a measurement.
{"formula": "C9H12N2O5", "space_group": "P2_1", "property": "spin–orbit splittings at the band edges", "method": {"name": "r²SCAN with spin–orbit coupling", "program": "dft", "known_error": "In our tests on 11 semiconductors with no atom heavier than tellurium, r²SCAN's split-off energies were typically 5% under the measured ones (in Carrier and Wei, arXiv:cond-mat/0403409), while its gaps are usually too narrow, and its spin splittings have had only one test against measurement (Sakano et al., arXiv:1205.3005)."}, "notes": ["The bands, and so the gap, were made self-consistent with spin–orbit coupling, with no atom moved.", "Coordinates of k are in the reciprocal axes of the conventional cell.", "The remaining notes are on the crystal's structure and ground state.", "In a crystal of molecules, the gap in r²SCAN+rVV10 was typically 35 to 45% narrower than by G₀W₀ in our tests."], "values": {"r²SCAN_gap_without_the_coupling_eV": 4.08, "r²SCAN_gap_with_the_coupling_eV": 4.08, "valence_top_at": "near k = (0.22, 0.03, 0.11)", "conduction_bottom_at": "Γ", "valence_spin_splitting_meV": 1, "conduction_spin_splitting_meV": 0, "conduction_spin_splitting_coefficient_α_eV_Å": "under 0.05"}, "structure": {"cell": {"a": 7.314, "b": 6.751, "c": 9.357, "beta": 107.68}, "sites": [["C", "2a", 0.0149, 0, 0.1164], ["C", "2a", 0.0699, 0.4316, 0.7565], ["C", "2a", 0.0764, 0.0115, 0.3914], ["C", "2a", 0.0742, 0.2092, 0.7504], ["C", "2a", 0.1555, 0.1632, 0.1896], ["C", "2a", 0.25, 0.0824, 0.3476], ["C", "2a", 0.2641, 0.527, 0.7884], ["C", "2a", 0.3812, 0.2256, 0.4575], ["C", "2a", 0.4239, 0.2063, 0.8293], ["H", "2a", 0.0105, 0.1363, 0.4311], ["H", "2a", 0.0956, 0.8769, 0.0889], ["H", "2a", 0.096, 0.5463, 0.9849], ["H", "2a", 0.0788, 0.3008, 0.1955], ["H", "2a", 0.112, 0.8982, 0.4785], ["H", "2a", 0.2116, 0.4583, 0.425], ["H", "2a", 0.2477, 0.9646, 0.7752], ["H", "2a", 0.3371, 0.9542, 0.3369], ["H", "2a", 0.3544, 0.3182, 0.1358], ["H", "2a", 0.4662, 0.145, 0.5568], ["H", "2a", 0.4843, 0.2892, 0.4055], ["H", "2a", 0.4493, 0.9838, 0.1296], ["O", "2a", 0.0751, 0.614, 0.2815], ["O", "2a", 0.2838, 0.7056, 0.7778], ["O", "2a", 0.2822, 0.3768, 0.5096], ["O", "2a", 0.2836, 0.1956, 0.1037], ["O", "2a", 0.4271, 0.6111, 0.14], ["N", "2a", 0.2471, 0.1163, 0.7788], ["N", "2a", 0.4222, 0.4088, 0.8415]], "relaxed_in": "r²SCAN+rVV10", "starting_structure": "a measured one from the Crystallography Open Database"}, "ground_state": {"method": "r²SCAN+rVV10", "program": "dft", "energy_above_hull_meV_per_atom": 161, "magnetic_order": "none"}, "notes_on_the_results": {"notes": ["Without the coupling, neither edge is a threefold level that lies clear of the other bands, so no split-off energy is given.", "Spins at the valence edge: the band's two branches lie 1.4 meV apart. The edge is a valley away from the k-points at which time reversal makes them meet, so it has no linear coefficient.", "Spins at the conduction edge: the band's two branches lie within 1 meV of each other. Near Γ they have no splitting that is linear in k, or one with a coefficient under 0.05 eV Å.", "The remaining notes are on the crystal's structure and ground state.", "Its volume ends 6% smaller than in the measured structure from which it began. The calculation leaves out thermal and zero-point expansion."]}, "run_times": {"this_property": ["r²SCAN single point, 2 runs (56 atoms): 9 s (24 k-points) and 32 s (90 k-points) on 16 vCPUs (Intel Xeon).", "r²SCAN single point with band energies, 2 runs (56 atoms, 24 k-points): 29 s (bands at 15 k-points) and 44 s (bands at 74 k-points) on 16 vCPUs (Intel Xeon).", "r²SCAN+SOC single point with band energies (56 atoms, 24 k-points, with a search for the band edges over many further k-points): 2.6 min on 16 vCPUs (Intel Xeon).", "Together these used 72 vCPU-minutes."]}}